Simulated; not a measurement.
{"formula": "K2NaPu3O12", "space_group": "R-3m", "property": "orbital make-up of the electronic states", "method": {"name": "r²SCAN+U (U = 1 eV on Pu), with Löwdin's projections of the states", "program": "dft", "known_error": "We haven't tested it with a U on an f shell, and without a U another choice of orbitals often changes a share by 10 to 60% of itself, and typically moves a centre by 0.1 eV, or by 0.3 for an early metal's d and 0.7 for a metal's p."}, "notes": ["The DFT code projects the states on free atoms' orbitals, made orthogonal by Löwdin's method, and our own script averages over energy, so counts and shares are approximate.", "A shell's centre is the mean energy of the middle 80% of its filled states, over all its element's atoms, and its marks are the means around their 10% and 90% points. Its count includes its share of the bonds, so a formally empty shell has one too.", "What a shell has below the lowest energy that is counted, as in the 2s bands of N, O and F, is left out, so its count can be short.", "Energies are from the valence-band top, and states are counted down to −12 eV, or −17 for K 3p. A shell may have gaps between its marks, so its centre is a mean and needn't be a level. Weight in a distant band can pull a mark far out, and the centre too.", "The U lowers the filled states of the shell that it acts on and raises the empty ones, so these figures depend on its size.", "In reality the 5f states of Pu are much changed by spin–orbit coupling and by correlation, which are left out, so their figures are only a rough guide.", "The shares of the highest filled and the lowest empty state are means over any states that are degenerate with them. Those within 0.3 eV can differ, since a flatter band nearby can outweigh that state.", "The rest of the states lies in shells that aren't named, such as most elements' outer s, or in no orbital, as between the atoms. Most metals' empty p shells aren't projected on, so their neighbours' counts and shares take in part of that weight.", "The d shell of Pu is wide enough to take in part of the neighbours' states, so its weight in the filled states can be too high.", "The remaining notes are on the crystal's structure and ground state.", "With spin–orbit coupling a gap in r²SCAN+U is usually too narrow, so it needn't be nearer the real one than the gap without.", "r²SCAN+U can choose the wrong magnetic order, or give one to a crystal that really has none."], "caution": "The crystal's structure or ground state is in some doubt; see the notes after the results.", "structure": {"cell": {"a": 7.889, "c": 16.263}, "sites": [["K", "6c", 0, 0, 0.3945], ["Na", "3a", 0, 0, 0], ["Pu", "9d", 0.5, 0, 0.5], ["O", "18h", 0.129, 0.871, 0.1411], ["O", "18h", 0.1364, 0.8636, 0.7265]], "relaxed_in": "r²SCAN+U (U = 1 eV on Pu)", "starting_structure": "a calculated one from the Alexandria database"}, "values": {"filled_shells": {"K 3p": {"electrons_per_atom": 6.0, "centre_eV": -11.78, "lower_mark_eV": -12.2, "upper_mark_eV": -11.6}, "Pu 6d": {"electrons_per_atom": 1.6, "centre_eV": -3.5, "lower_mark_eV": -4.2, "upper_mark_eV": -2.3}, "Pu 5f": {"electrons_per_atom": 4.8, "centre_eV": -2.03, "lower_mark_eV": -3.3, "upper_mark_eV": -0.7}, "O 2p": {"electrons_per_atom": 4.4, "centre_eV": -2.35, "lower_mark_eV": -3.9, "upper_mark_eV": -0.5}}, "shares_within_0.3_eV_of_the_valence_band_top_percent": {"O 2p": 77, "Pu 5f": 15, "the rest": 8}, "shares_within_0.3_eV_of_the_conduction_band_bottom_percent": {"Pu 5f": 87, "O 2p": 10, "Pu 6d": 1, "the rest": 2}, "shares_of_the_highest_filled_state_percent": {"O 2p": 72, "Pu 5f": 19, "the rest": 9}, "shares_of_the_lowest_empty_state_percent": {"Pu 5f": 97, "O 2p": 2, "the rest": 1}, "other_spins_edge_below_the_valence_band_top_eV": 0.08, "other_spins_edge_above_the_conduction_band_bottom_eV": 0.1, "top_and_bottom_have_opposite_spins": true}, "ground_state": {"method": "r²SCAN+U", "program": "dft", "energy_above_hull_meV_per_atom": 104, "magnetic_order": "ferrimagnetic", "kind_of_order_is_decided_in_this_method": false}, "notes_on_the_results": {"notes": ["The highest energy at which K 3p holds most of the states is −11.51 eV, and the next band begins 7.05 eV above that.", "The remaining notes are on the crystal's structure and ground state.", "The ground state's moments on plutonium are the spins alone, without the orbital moments that spin–orbit coupling brings. The real moments on plutonium, and their order, may be quite different, or they may vanish.", "The magnetic order is undecided, since the lowest states are too close to rank with confidence.", "The electrons with a U may settle in several states, and this is the lowest that a search found in this cell."]}, "run_times": {"this_property": ["r²SCAN+U single point with density of states (18 atoms, 4×4×4 k-mesh, 9×9×9 k-mesh for the density of states, spin-polarised): 2.5 min on 16 vCPUs (Intel Xeon)."]}}